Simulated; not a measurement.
{"formula": "Cs2NaMoF6", "space_group": "Fm-3m", "property": "magnetic ground state among collinear orders", "method": {"name": "r²SCAN+U (U = 2.7 eV on Mo)", "program": "dft", "known_error": "On oxides and halides with a U in our tests, it told rightly whether a magnet has a net moment or is an antiferromagnet in 158 of 184, missed measured ordered moments by 0.3 μB on average, and gave an order to 10 of 11 that really have none. Its competing phases and elements may have used any of our builds. Put on one zero, their energies agreed within 0.13 meV per atom in nine of ten, but about one magnetic run in fifty ended in another state."}, "notes": ["The moments are spins alone, and a site's is that within a sphere whose radius is about 0.4 of its atom's shortest bond. That holds only a third to three quarters of a 4d or 5d ion's spin.", "The gap in r²SCAN+U may be too narrow, but a U on Mo or W can also open a gap in a crystal that is really a metal."], "caution": "Some of these results are doubtful; see the notes after them.", "structure": {"cell": {"a": 8.847}, "sites": [["Cs", "8c", 0.25, 0.25, 0.25], ["Na", "4a", 0, 0, 0], ["Mo", "4b", 0.5, 0.5, 0.5], ["F", "24e", 0.2652, 0, 0]], "relaxed_in": "r²SCAN+U (U = 2.7 eV on Mo)", "starting_structure": "a calculated one from the Materials Project"}, "values": {"magnetic_order": "ferromagnetic", "kind_of_order_is_decided_in_this_method": false, "net_moment_μB_per_formula_unit": 3.0, "magnetisation_T": 0.2, "site_moments_μB": {"Mo": 1.76, "F": 0.03}, "list_of_orders": [{"order": "spins opposed in 2/3 of the Mo–Mo pairs at 6.26 Å", "energy_meV_per_magnetic_atom": -0.2}, {"order": "spins opposed in half of the Mo–Mo pairs at 6.26 Å", "energy_meV_per_magnetic_atom": -0.2}, {"order": "parallel spins", "energy_meV_per_magnetic_atom": 0}, {"order": "no moments", "energy_meV_per_magnetic_atom": 3864}]}, "ground_state": {"method": "r²SCAN+U", "program": "dft", "energy_above_hull_meV_per_atom": 0}, "notes_on_the_results": {"notes": ["By their coarse meshes of k-points, the list's energies can be several meV off.", "The lowest orders that were compared lie within 1 meV per magnetic atom of each other, so in this method the crystal would order only below about 10 K, if at all, unless other pairs of spins couple more strongly.", "The magnetic order is undecided, since the lowest states are too close to rank with confidence. One of them has opposed spins and no net moment, and the values are for another.", "No state is clearly lower than this one, of those found from four collinear starts. The list's distances and energies, per Mo, are from rougher runs with fewer k-points, on the structure relaxed from parallel spins. With the full k-points, and relaxed only where that promised a gain, the best other state lies 0.2 meV per Mo lower. That is so slight that parallel spins are shown by convention. In the rougher runs, an opposed order at −0.2 meV per Mo has a gap in r²SCAN+U that is 0.07 eV wider than parallel spins'. In the list, the state at +3864 is a metal."]}}